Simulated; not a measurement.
{"formula": "Ba3(BO3)As", "space_group": "P6_3/mmc", "property": "band gap's change with temperature", "method": {"name": "the non-adiabatic theory of Allen, Heine and Cardona, with r²SCAN's electrons and harmonic phonons from displaced atoms in a supercell, and a learned potential's thermal expansion", "program": "VASP 6.6.1, with our DFT code for the Born charges, the electronic permittivity and the expansion's effect on the gap; UPET 0.3.1 for the learned potentials; phonopy 4.13.0 to test the phonons; and our own scripts for the force constants, the longest polar waves, Fröhlich's estimate and the expansion", "known_error": "In our tests on tetrahedral group IV, III–V and II–VI semiconductors, 12 slopes near 300 K were typically 12% off measurement, mostly too gentle, and 15 zero-point shifts 40% off (most against the values in Miglio et al., arXiv:2011.12765), mostly too large in size, but other crystals may err far more: in LiH the method missed nearly all of the gap's measured fall from 0 to 300 K."}, "notes": ["Each shift, and each change of the cell, is from the static crystal, whose atoms are at rest. A band edge's shift is positive upward in energy. The edges' wave vectors are the ground state's, and a real or warm crystal may order its valleys otherwise. Excitons, spin–orbit coupling and the phonons' anharmonicity are left out.", "The thermal expansion is by the quasi-harmonic approximation to first order, in the learned potential PET-OMAD, on a structure that the potential relaxed and DFT didn't. Its strains are put on the cell that is given, and DFT gives their effect on the gap.", "Such potentials' expansions are typically 10 to 20% off measurement, and sometimes far more, and they often err on which axis expands more.", "The phonons were calculated in one supercell, of 64 atoms and with one wave vector for its electrons, and interpolated to a mesh of 18×18×6, with a correction for longer polar waves.", "A broadening of the levels by 20 meV leaves the polar phonons' part of the slope unsure by about 20%, and usually too steep.", "Fröhlich's binding, αħω, is what the field of the polar phonons alone would give a carrier at its band edge, and is only for comparison. Its mass is the square of the mean of √m over directions and over the edge's bands, a polar phonon's energy from the edge.", "The gap at 300 K is the ground state's gap plus the shift, so it has that gap's error.", "The remaining notes are on the crystal's structure and ground state.", "The gap in r²SCAN is typically 20 to 30% too narrow, by our tests."], "caution": "Some of these results are doubtful; see the notes after them.", "values": {"slope_at_300_K_meV_per_K": -0.29, "zero_point_shift_meV": -168, "shift_at_300_K_meV": -209, "change_from_0_to_300_K_meV": -41, "band_gap_at_300_K_in_r²SCAN_eV": 1.61, "by_vibrations_at_a_fixed_lattice": {"slope_at_300_K_meV_per_K": -0.43, "zero_point_shift_meV": -178, "shift_at_300_K_meV": -258}, "by_thermal_expansion": {"slope_at_300_K_meV_per_K": 0.14, "zero_point_shift_meV": 10, "shift_at_300_K_meV": 48}, "valence_edge_at_a_fixed_lattice": {"at": "K", "slope_at_300_K_meV_per_K": 0.25, "zero_point_shift_meV": 96, "shift_at_300_K_meV": 145}, "conduction_edge_at_a_fixed_lattice": {"at": "Γ", "slope_at_300_K_meV_per_K": -0.18, "zero_point_shift_meV": -82, "shift_at_300_K_meV": -112}, "frohlich_coupling": {"hole": 3.4, "electron": 3.0}, "frohlich_binding_meV": {"hole": 109, "electron": 95}, "frohlich_mass_m_e": {"hole": 1.4, "electron": 1.0}, "mean_electronic_permittivity": 4.8, "mean_static_permittivity": 14.2, "mean_polar_phonon_meV": 32, "mean_phonon_meV": 39, "rms_displacement_along_one_axis_pm": {"B": {"0 K": 5.5, "300 K": 8.6}, "O": {"0 K": 6.3, "300 K": 10.3}, "As": {"0 K": 4.8, "300 K": 10.7}, "Ba": {"0 K": 4.0, "300 K": 10.4}}, "volume_change_in_a_learned_potential_percent": {"0 K": 0.61, "300 K": 1.84}, "axes_change_at_300_K_in_a_learned_potential_percent": {"a": 0.34, "c": 1.15}}, "structure": {"cell": {"a": 5.534, "c": 13.914}, "sites": [["Ba", "2b", 0, 0, 0.25], ["Ba", "4f", "1/3", "2/3", 0.6021], ["B", "2c", "1/3", "2/3", 0.25], ["As", "2a", 0, 0, 0], ["O", "6h", 0.4782, 0.9564, 0.25]], "relaxed_in": "r²SCAN", "starting_structure": "a measured one from the Crystallography Open Database"}, "ground_state": {"method": "r²SCAN", "program": "our DFT code", "energy_above_hull_meV_per_atom": 0, "band_gap_eV": 1.82, "magnetic_order": "none"}, "notes_on_the_results": {"notes": ["A second learned potential, PET-MAD, gives its own expansion, likewise of a structure that it relaxed, which moves the gap by +8 meV at 0 K and +43 meV at 300 K, with a slope of +0.126 meV/K.", "Halving that mesh moves the shifts at 0 and 300 K by 26 and 2 meV, and the slope by 0.13 meV/K, so they are rough.", "In VASP's runs for the vibrations, the gap between the wave vectors of the ground state's edges is 1.82 eV before any shift."]}, "run_times": {"this_property": ["Our DFT code, r²SCAN single point, 8 runs (16 atoms): from 13 s (50 k-points) to 19 s (147 k-points) on 4 vCPUs (AMD EPYC), summing to 2.4 min.", "Our DFT code, r²SCAN DFPT permittivity and Born charges with their ground state (16 atoms, 50 k-points, further k-points of its own for the field's response): 34 s on 16 vCPUs (AMD EPYC).", "The learned potential PET-OMAD, relaxation, and quasi-harmonic phonons in supercells (16-atom unit cell): 2.0 min on 4 vCPUs (AMD EPYC).", "Our DFT code, r²SCAN single point with band energies, 8 runs (16 atoms, 32 k-points): from 8 s (bands at 1 k-point) to 30 s (bands at 36 k-points) on 4 vCPUs (AMD EPYC), summing to 3.1 min.", "The learned potential PET-MAD, relaxation, and quasi-harmonic phonons in supercells (16-atom unit cell): 2.5 min on 4 vCPUs (AMD EPYC)."]}}